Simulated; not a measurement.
{"series": "O K edges: added H atoms in amorphous In–Ga–Zn oxides in which Zn is 1/2 of the cations", "what_changes": "how much of the rest is Ga, in place of In, and the rate of cooling where the members' names differ in it", "about": "These values are gathered from the members' own records, and the series may have further members that aren't given here. A pair of members is compared in the methods that have both. The methods disagree on it if two put it in opposite orders, each by more than any stated margin, and it's otherwise too close to tell if one is within that margin. Signs are counted likewise. A percentage is null where the mean size is within the margin. Agreement between methods doesn't show that they're right.", "quantities": [{"quantity": "the mean over a film of the change from the perfect film in the edge of a hydroxyl's O at charge +1, in eV", "methods_and_checks": ["Plane-wave PAW DFT in VASP 6.6.1, with the potentials In_d, Ga_d_GW, Zn, O and H, at 450 eV, in a periodic amorphous cell of about 72 metal atoms, made self-consistent at the one k-point (¼, ¼, ¼). Each run begins with a rough one in PBEsol, which in a charged cell gives a BRMIX warning, as it starts from neutral atoms. Every run is a single point at a structure that r²SCAN relaxed in our DFT code, in a cell that a learned potential had quenched. A defect's structure is a minimum from a search about one site. It needn't be the lowest there, nor its charge the stable one. The cell has one defect for about 100 O, and a uniform background cancels any charge. Its O are matched to the perfect film's by the least movement, which also names any vacant site, and a distance from the defect is from the nearest of that site and its H. The O K edge is the absorption of X-rays by one O's 1s electron, in the dipole approximation, as the mean of three polarisations. The cell is made self-consistent, without spin, with a whole 1s electron or half of one taken from that O and from the cell, in the meta-GGA r²SCAN or LAK. With that density held, the empty levels are found at four special k-points. A line's energy is its level, plus the cost in total energy of the whole hole in the same functional, plus one constant for each method, which puts crystalline ZnO's highest peak at 537.6 eV, the median of seven published spectra, which span 1.1 eV. Lines are Gaussians, 1 eV wide at half height, and there are no vibrations or excitations of a second electron. Everything is for 528 to 548 eV. The edge is where the cross-section first reaches 0.25 Mb, the mean energy is weighted by it, and a peak is a maximum that stands out by 3% of the highest. An initial-state shift is the depth of r²SCAN's 1s level with no hole, less the mean in the perfect cell. For that, the levels of the half of the atoms that lie furthest from the defect are aligned with the perfect cell's. The O is the hydroxyl's, or at a vacancy the one within 4 Å whose level the vacancy changes most, up or down. It's compared with the O at the same site of the perfect film. A film's spectrum would be the mean over all its O. The initial-state shifts aren't corrected for the charged defect's periodic images or background. In, Ga and Zn count as bonded to O within 2.65, 2.35 and 2.5 Å, and to H within 2.45, 2.2 and 2.25, and H to O within 1.3. At three sites in r²SCAN with a whole hole, a 3×3×3 mesh in place of the four k-points changed the cross-section by 1% on average, and moved the edge and peaks by at most 0.1 eV, though a faint peak can come or go. No larger cell was tried, and no second code has repeated a spectrum. Six measured peaks of crystalline β-Ga₂O₃, In₂O₃ and Mg(OH)₂ were compared with our nearest ones. On the scale that we had fixed beforehand, from the highest peaks of ZnO and MgO, r²SCAN's with a whole hole were 1.0 eV off on average, or 30% of the peaks' spacing, which misses our bar of 15%. That matched different peaks of MgO, so after seeing the spectra we set the scale here on ZnO alone. On it the miss is 0.5 eV (15%) with a whole hole in either functional, which is no fresh test. Half a hole does as well on the oxides, but gives no separate first peak in the hydroxide. The heights weren't checked, and we found no measured spectrum of a film like these or of a defect. Sites with no such form, which can be most of them, give no value. Two sites that lead to one form count once, and a quantity is over those that have it in all its methods. The methods share their atoms, so they can agree on a difference that is only the sample's scatter."], "members": [{"member": "In:Ga:Zn = 1:0:1, cooled at 10 K/ps", "note": "Over 28 values, with a standard error of about 0.06. In 11, the form leaves a lasting rearrangement of the film. In 1, the form relaxes to another structure in HSE06. In 1, the form lies over another that a wider search found at its site.", "r²SCAN, whole hole": 1.83, "r²SCAN, half a hole": 2.0, "LAK, whole hole": 1.94}, {"member": "In:Ga:Zn = 5:1:6, cooled at 10 K/ps", "note": "Over 30 values, with a standard error of about 0.06. In 6, the form leaves a lasting rearrangement of the film. In 3, the form lies over another that a wider search found at its site. In 1, the form relaxes to another structure in HSE06.", "r²SCAN, whole hole": 1.87, "r²SCAN, half a hole": 2.1, "LAK, whole hole": 1.95}, {"member": "In:Ga:Zn = 2:1:3, cooled at 10 K/ps", "note": "Over 29 values, with a standard error of about 0.06. In 3, the form lies over another that a wider search found at its site. In 11, the form leaves a lasting rearrangement of the film.", "r²SCAN, whole hole": 1.77, "r²SCAN, half a hole": 1.98, "LAK, whole hole": 1.87}, {"member": "In:Ga:Zn = 1:1:2, cooled at 30 K/ps", "note": "Over 34 values, with a standard error of about 0.05. In 3, the form lies over another that a wider search found at its site. In 7, the form leaves a lasting rearrangement of the film.", "r²SCAN, whole hole": 1.88, "r²SCAN, half a hole": 2.11, "LAK, whole hole": 1.94}, {"member": "In:Ga:Zn = 0:1:1, cooled at 10 K/ps", "note": "Over 32 values, with a standard error of about 0.07. In 12, the form leaves a lasting rearrangement of the film. In 2, the form lies over another that a wider search found at its site.", "r²SCAN, whole hole": 1.7, "r²SCAN, half a hole": 1.92, "LAK, whole hole": 1.77}], "agreement": {"margin": 0.1, "all methods": {"on_each_member's_sign": {"agree": 5, "disagree": 0}, "on_each_pair's_order": {"agree": 2, "disagree": 0, "too_close_to_tell": 8}}, "r²SCAN, half a hole against r²SCAN, whole hole": {"on_each_member's_sign": {"agree": 5, "disagree": 0}, "on_each_pair's_order": {"agree": 3, "disagree": 0, "too_close_to_tell": 7}, "mean_difference": 0.212, "mean_absolute_difference_as_percent_of_the_mean_size": 11.7, "mean_absolute_difference_in_changes_between_members_as_percent_of_their_mean_size": null}, "LAK, whole hole against r²SCAN, whole hole": {"on_each_member's_sign": {"agree": 5, "disagree": 0}, "on_each_pair's_order": {"agree": 3, "disagree": 0, "too_close_to_tell": 7}, "mean_difference": 0.084, "mean_absolute_difference_as_percent_of_the_mean_size": 4.6, "mean_absolute_difference_in_changes_between_members_as_percent_of_their_mean_size": null}}}, {"quantity": "the mean over a film of the change from the perfect film in the mean energy of a hydroxyl's O at charge +1, in eV", "methods_and_checks": ["Plane-wave PAW DFT in VASP 6.6.1, with the potentials In_d, Ga_d_GW, Zn, O and H, at 450 eV, in a periodic amorphous cell of about 72 metal atoms, made self-consistent at the one k-point (¼, ¼, ¼). Each run begins with a rough one in PBEsol, which in a charged cell gives a BRMIX warning, as it starts from neutral atoms. Every run is a single point at a structure that r²SCAN relaxed in our DFT code, in a cell that a learned potential had quenched. A defect's structure is a minimum from a search about one site. It needn't be the lowest there, nor its charge the stable one. The cell has one defect for about 100 O, and a uniform background cancels any charge. Its O are matched to the perfect film's by the least movement, which also names any vacant site, and a distance from the defect is from the nearest of that site and its H. The O K edge is the absorption of X-rays by one O's 1s electron, in the dipole approximation, as the mean of three polarisations. The cell is made self-consistent, without spin, with a whole 1s electron or half of one taken from that O and from the cell, in the meta-GGA r²SCAN or LAK. With that density held, the empty levels are found at four special k-points. A line's energy is its level, plus the cost in total energy of the whole hole in the same functional, plus one constant for each method, which puts crystalline ZnO's highest peak at 537.6 eV, the median of seven published spectra, which span 1.1 eV. Lines are Gaussians, 1 eV wide at half height, and there are no vibrations or excitations of a second electron. Everything is for 528 to 548 eV. The edge is where the cross-section first reaches 0.25 Mb, the mean energy is weighted by it, and a peak is a maximum that stands out by 3% of the highest. An initial-state shift is the depth of r²SCAN's 1s level with no hole, less the mean in the perfect cell. For that, the levels of the half of the atoms that lie furthest from the defect are aligned with the perfect cell's. The O is the hydroxyl's, or at a vacancy the one within 4 Å whose level the vacancy changes most, up or down. It's compared with the O at the same site of the perfect film. A film's spectrum would be the mean over all its O. The initial-state shifts aren't corrected for the charged defect's periodic images or background. In, Ga and Zn count as bonded to O within 2.65, 2.35 and 2.5 Å, and to H within 2.45, 2.2 and 2.25, and H to O within 1.3. At three sites in r²SCAN with a whole hole, a 3×3×3 mesh in place of the four k-points changed the cross-section by 1% on average, and moved the edge and peaks by at most 0.1 eV, though a faint peak can come or go. No larger cell was tried, and no second code has repeated a spectrum. Six measured peaks of crystalline β-Ga₂O₃, In₂O₃ and Mg(OH)₂ were compared with our nearest ones. On the scale that we had fixed beforehand, from the highest peaks of ZnO and MgO, r²SCAN's with a whole hole were 1.0 eV off on average, or 30% of the peaks' spacing, which misses our bar of 15%. That matched different peaks of MgO, so after seeing the spectra we set the scale here on ZnO alone. On it the miss is 0.5 eV (15%) with a whole hole in either functional, which is no fresh test. Half a hole does as well on the oxides, but gives no separate first peak in the hydroxide. The heights weren't checked, and we found no measured spectrum of a film like these or of a defect. Sites with no such form, which can be most of them, give no value. Two sites that lead to one form count once, and a quantity is over those that have it in all its methods. The methods share their atoms, so they can agree on a difference that is only the sample's scatter."], "members": [{"member": "In:Ga:Zn = 1:0:1, cooled at 10 K/ps", "note": "Over 28 values, with a standard error of about 0.05. In 11, the form leaves a lasting rearrangement of the film. In 1, the form relaxes to another structure in HSE06. In 1, the form lies over another that a wider search found at its site.", "r²SCAN, whole hole": 1.03, "r²SCAN, half a hole": 1.48, "LAK, whole hole": 1.06}, {"member": "In:Ga:Zn = 5:1:6, cooled at 10 K/ps", "note": "Over 30 values, with a standard error of about 0.04. In 6, the form leaves a lasting rearrangement of the film. In 3, the form lies over another that a wider search found at its site. In 1, the form relaxes to another structure in HSE06.", "r²SCAN, whole hole": 0.94, "r²SCAN, half a hole": 1.44, "LAK, whole hole": 0.96}, {"member": "In:Ga:Zn = 2:1:3, cooled at 10 K/ps", "note": "Over 29 values, with a standard error of about 0.05. In 3, the form lies over another that a wider search found at its site. In 11, the form leaves a lasting rearrangement of the film.", "r²SCAN, whole hole": 0.96, "r²SCAN, half a hole": 1.42, "LAK, whole hole": 0.99}, {"member": "In:Ga:Zn = 1:1:2, cooled at 30 K/ps", "note": "Over 34 values, with a standard error of about 0.04. In 3, the form lies over another that a wider search found at its site. In 7, the form leaves a lasting rearrangement of the film.", "r²SCAN, whole hole": 0.88, "r²SCAN, half a hole": 1.37, "LAK, whole hole": 0.91}, {"member": "In:Ga:Zn = 0:1:1, cooled at 10 K/ps", "note": "Over 32 values, with a standard error of about 0.04. In 12, the form leaves a lasting rearrangement of the film. In 2, the form lies over another that a wider search found at its site.", "r²SCAN, whole hole": 0.88, "r²SCAN, half a hole": 1.3, "LAK, whole hole": 0.91}], "agreement": {"margin": 0.07, "all methods": {"on_each_member's_sign": {"agree": 5, "disagree": 0}, "on_each_pair's_order": {"agree": 3, "disagree": 0, "too_close_to_tell": 7}}, "r²SCAN, half a hole against r²SCAN, whole hole": {"on_each_member's_sign": {"agree": 5, "disagree": 0}, "on_each_pair's_order": {"agree": 3, "disagree": 0, "too_close_to_tell": 7}, "mean_difference": 0.464, "mean_absolute_difference_as_percent_of_the_mean_size": 49.5, "mean_absolute_difference_in_changes_between_members_as_percent_of_their_mean_size": 52.6}, "LAK, whole hole against r²SCAN, whole hole": {"on_each_member's_sign": {"agree": 5, "disagree": 0}, "on_each_pair's_order": {"agree": 5, "disagree": 0, "too_close_to_tell": 5}, "mean_difference": 0.028, "mean_absolute_difference_as_percent_of_the_mean_size": 3.0, "mean_absolute_difference_in_changes_between_members_as_percent_of_their_mean_size": 5.3}}}, {"quantity": "the mean over a film of the edge of a hydroxyl's O at charge +1, in eV", "methods_and_checks": ["Plane-wave PAW DFT in VASP 6.6.1, with the potentials In_d, Ga_d_GW, Zn, O and H, at 450 eV, in a periodic amorphous cell of about 72 metal atoms, made self-consistent at the one k-point (¼, ¼, ¼). Each run begins with a rough one in PBEsol, which in a charged cell gives a BRMIX warning, as it starts from neutral atoms. Every run is a single point at a structure that r²SCAN relaxed in our DFT code, in a cell that a learned potential had quenched. A defect's structure is a minimum from a search about one site. It needn't be the lowest there, nor its charge the stable one. The cell has one defect for about 100 O, and a uniform background cancels any charge. Its O are matched to the perfect film's by the least movement, which also names any vacant site, and a distance from the defect is from the nearest of that site and its H. The O K edge is the absorption of X-rays by one O's 1s electron, in the dipole approximation, as the mean of three polarisations. The cell is made self-consistent, without spin, with a whole 1s electron or half of one taken from that O and from the cell, in the meta-GGA r²SCAN or LAK. With that density held, the empty levels are found at four special k-points. A line's energy is its level, plus the cost in total energy of the whole hole in the same functional, plus one constant for each method, which puts crystalline ZnO's highest peak at 537.6 eV, the median of seven published spectra, which span 1.1 eV. Lines are Gaussians, 1 eV wide at half height, and there are no vibrations or excitations of a second electron. Everything is for 528 to 548 eV. The edge is where the cross-section first reaches 0.25 Mb, the mean energy is weighted by it, and a peak is a maximum that stands out by 3% of the highest. An initial-state shift is the depth of r²SCAN's 1s level with no hole, less the mean in the perfect cell. For that, the levels of the half of the atoms that lie furthest from the defect are aligned with the perfect cell's. The O is the hydroxyl's, or at a vacancy the one within 4 Å whose level the vacancy changes most, up or down. It's compared with the O at the same site of the perfect film. A film's spectrum would be the mean over all its O. The initial-state shifts aren't corrected for the charged defect's periodic images or background. In, Ga and Zn count as bonded to O within 2.65, 2.35 and 2.5 Å, and to H within 2.45, 2.2 and 2.25, and H to O within 1.3. At three sites in r²SCAN with a whole hole, a 3×3×3 mesh in place of the four k-points changed the cross-section by 1% on average, and moved the edge and peaks by at most 0.1 eV, though a faint peak can come or go. No larger cell was tried, and no second code has repeated a spectrum. Six measured peaks of crystalline β-Ga₂O₃, In₂O₃ and Mg(OH)₂ were compared with our nearest ones. On the scale that we had fixed beforehand, from the highest peaks of ZnO and MgO, r²SCAN's with a whole hole were 1.0 eV off on average, or 30% of the peaks' spacing, which misses our bar of 15%. That matched different peaks of MgO, so after seeing the spectra we set the scale here on ZnO alone. On it the miss is 0.5 eV (15%) with a whole hole in either functional, which is no fresh test. Half a hole does as well on the oxides, but gives no separate first peak in the hydroxide. The heights weren't checked, and we found no measured spectrum of a film like these or of a defect. Sites with no such form, which can be most of them, give no value. Two sites that lead to one form count once, and a quantity is over those that have it in all its methods. The methods share their atoms, so they can agree on a difference that is only the sample's scatter."], "members": [{"member": "In:Ga:Zn = 1:0:1, cooled at 10 K/ps", "note": "Over 28 values, with a standard error of about 0.08. In 11, the form leaves a lasting rearrangement of the film. In 1, the form relaxes to another structure in HSE06. In 1, the form lies over another that a wider search found at its site.", "r²SCAN, whole hole": 533.16, "r²SCAN, half a hole": 533.15, "LAK, whole hole": 533.21}, {"member": "In:Ga:Zn = 5:1:6, cooled at 10 K/ps", "note": "Over 30 values, with a standard error of about 0.08. In 6, the form leaves a lasting rearrangement of the film. In 3, the form lies over another that a wider search found at its site. In 1, the form relaxes to another structure in HSE06.", "r²SCAN, whole hole": 533.25, "r²SCAN, half a hole": 533.3, "LAK, whole hole": 533.28}, {"member": "In:Ga:Zn = 2:1:3, cooled at 10 K/ps", "note": "Over 29 values, with a standard error of about 0.07. In 3, the form lies over another that a wider search found at its site. In 11, the form leaves a lasting rearrangement of the film.", "r²SCAN, whole hole": 533.43, "r²SCAN, half a hole": 533.48, "LAK, whole hole": 533.45}, {"member": "In:Ga:Zn = 1:1:2, cooled at 30 K/ps", "note": "Over 34 values, with a standard error of about 0.08. In 3, the form lies over another that a wider search found at its site. In 7, the form leaves a lasting rearrangement of the film.", "r²SCAN, whole hole": 533.48, "r²SCAN, half a hole": 533.63, "LAK, whole hole": 533.45}, {"member": "In:Ga:Zn = 0:1:1, cooled at 10 K/ps", "note": "Over 32 values, with a standard error of about 0.06. In 12, the form leaves a lasting rearrangement of the film. In 2, the form lies over another that a wider search found at its site.", "r²SCAN, whole hole": 533.89, "r²SCAN, half a hole": 534.1, "LAK, whole hole": 533.86}], "agreement": {"margin": 0.12, "all methods": {"on_each_member's_sign": {"agree": 5, "disagree": 0}, "on_each_pair's_order": {"agree": 8, "disagree": 0, "too_close_to_tell": 2}}, "r²SCAN, half a hole against r²SCAN, whole hole": {"on_each_member's_sign": {"agree": 5, "disagree": 0}, "on_each_pair's_order": {"agree": 8, "disagree": 0, "too_close_to_tell": 2}, "mean_difference": 0.09, "mean_absolute_difference_as_percent_of_the_mean_size": 0.0, "mean_absolute_difference_in_changes_between_members_as_percent_of_their_mean_size": 32.0}, "LAK, whole hole against r²SCAN, whole hole": {"on_each_member's_sign": {"agree": 5, "disagree": 0}, "on_each_pair's_order": {"agree": 8, "disagree": 0, "too_close_to_tell": 2}, "mean_difference": 0.008, "mean_absolute_difference_as_percent_of_the_mean_size": 0.0, "mean_absolute_difference_in_changes_between_members_as_percent_of_their_mean_size": 13.0}}}, {"quantity": "the mean over a film of the mean energy of a hydroxyl's O at charge +1, in eV", "methods_and_checks": ["Plane-wave PAW DFT in VASP 6.6.1, with the potentials In_d, Ga_d_GW, Zn, O and H, at 450 eV, in a periodic amorphous cell of about 72 metal atoms, made self-consistent at the one k-point (¼, ¼, ¼). Each run begins with a rough one in PBEsol, which in a charged cell gives a BRMIX warning, as it starts from neutral atoms. Every run is a single point at a structure that r²SCAN relaxed in our DFT code, in a cell that a learned potential had quenched. A defect's structure is a minimum from a search about one site. It needn't be the lowest there, nor its charge the stable one. The cell has one defect for about 100 O, and a uniform background cancels any charge. Its O are matched to the perfect film's by the least movement, which also names any vacant site, and a distance from the defect is from the nearest of that site and its H. The O K edge is the absorption of X-rays by one O's 1s electron, in the dipole approximation, as the mean of three polarisations. The cell is made self-consistent, without spin, with a whole 1s electron or half of one taken from that O and from the cell, in the meta-GGA r²SCAN or LAK. With that density held, the empty levels are found at four special k-points. A line's energy is its level, plus the cost in total energy of the whole hole in the same functional, plus one constant for each method, which puts crystalline ZnO's highest peak at 537.6 eV, the median of seven published spectra, which span 1.1 eV. Lines are Gaussians, 1 eV wide at half height, and there are no vibrations or excitations of a second electron. Everything is for 528 to 548 eV. The edge is where the cross-section first reaches 0.25 Mb, the mean energy is weighted by it, and a peak is a maximum that stands out by 3% of the highest. An initial-state shift is the depth of r²SCAN's 1s level with no hole, less the mean in the perfect cell. For that, the levels of the half of the atoms that lie furthest from the defect are aligned with the perfect cell's. The O is the hydroxyl's, or at a vacancy the one within 4 Å whose level the vacancy changes most, up or down. It's compared with the O at the same site of the perfect film. A film's spectrum would be the mean over all its O. The initial-state shifts aren't corrected for the charged defect's periodic images or background. In, Ga and Zn count as bonded to O within 2.65, 2.35 and 2.5 Å, and to H within 2.45, 2.2 and 2.25, and H to O within 1.3. At three sites in r²SCAN with a whole hole, a 3×3×3 mesh in place of the four k-points changed the cross-section by 1% on average, and moved the edge and peaks by at most 0.1 eV, though a faint peak can come or go. No larger cell was tried, and no second code has repeated a spectrum. Six measured peaks of crystalline β-Ga₂O₃, In₂O₃ and Mg(OH)₂ were compared with our nearest ones. On the scale that we had fixed beforehand, from the highest peaks of ZnO and MgO, r²SCAN's with a whole hole were 1.0 eV off on average, or 30% of the peaks' spacing, which misses our bar of 15%. That matched different peaks of MgO, so after seeing the spectra we set the scale here on ZnO alone. On it the miss is 0.5 eV (15%) with a whole hole in either functional, which is no fresh test. Half a hole does as well on the oxides, but gives no separate first peak in the hydroxide. The heights weren't checked, and we found no measured spectrum of a film like these or of a defect. Sites with no such form, which can be most of them, give no value. Two sites that lead to one form count once, and a quantity is over those that have it in all its methods. The methods share their atoms, so they can agree on a difference that is only the sample's scatter."], "members": [{"member": "In:Ga:Zn = 1:0:1, cooled at 10 K/ps", "note": "Over 28 values, with a standard error of about 0.04. In 11, the form leaves a lasting rearrangement of the film. In 1, the form relaxes to another structure in HSE06. In 1, the form lies over another that a wider search found at its site.", "r²SCAN, whole hole": 539.33, "r²SCAN, half a hole": 539.91, "LAK, whole hole": 539.34}, {"member": "In:Ga:Zn = 5:1:6, cooled at 10 K/ps", "note": "Over 30 values, with a standard error of about 0.05. In 6, the form leaves a lasting rearrangement of the film. In 3, the form lies over another that a wider search found at its site. In 1, the form relaxes to another structure in HSE06.", "r²SCAN, whole hole": 539.24, "r²SCAN, half a hole": 539.87, "LAK, whole hole": 539.23}, {"member": "In:Ga:Zn = 2:1:3, cooled at 10 K/ps", "note": "Over 29 values, with a standard error of about 0.05. In 3, the form lies over another that a wider search found at its site. In 11, the form leaves a lasting rearrangement of the film.", "r²SCAN, whole hole": 539.36, "r²SCAN, half a hole": 540.02, "LAK, whole hole": 539.36}, {"member": "In:Ga:Zn = 1:1:2, cooled at 30 K/ps", "note": "Over 34 values, with a standard error of about 0.04. In 3, the form lies over another that a wider search found at its site. In 7, the form leaves a lasting rearrangement of the film.", "r²SCAN, whole hole": 539.37, "r²SCAN, half a hole": 540.07, "LAK, whole hole": 539.34}, {"member": "In:Ga:Zn = 0:1:1, cooled at 10 K/ps", "note": "Over 32 values, with a standard error of about 0.05. In 12, the form leaves a lasting rearrangement of the film. In 2, the form lies over another that a wider search found at its site.", "r²SCAN, whole hole": 539.51, "r²SCAN, half a hole": 540.3, "LAK, whole hole": 539.49}], "agreement": {"margin": 0.07, "all methods": {"on_each_member's_sign": {"agree": 5, "disagree": 0}, "on_each_pair's_order": {"agree": 6, "disagree": 0, "too_close_to_tell": 4}}, "r²SCAN, half a hole against r²SCAN, whole hole": {"on_each_member's_sign": {"agree": 5, "disagree": 0}, "on_each_pair's_order": {"agree": 6, "disagree": 0, "too_close_to_tell": 4}, "mean_difference": 0.672, "mean_absolute_difference_as_percent_of_the_mean_size": 0.1, "mean_absolute_difference_in_changes_between_members_as_percent_of_their_mean_size": 84.5}, "LAK, whole hole against r²SCAN, whole hole": {"on_each_member's_sign": {"agree": 5, "disagree": 0}, "on_each_pair's_order": {"agree": 7, "disagree": 0, "too_close_to_tell": 3}, "mean_difference": -0.01, "mean_absolute_difference_as_percent_of_the_mean_size": 0.0, "mean_absolute_difference_in_changes_between_members_as_percent_of_their_mean_size": 17.2}}}]}